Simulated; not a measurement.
{"formula": "Sr5Sb4", "space_group": "Cmce", "property": "spin–orbit splittings at the band edges", "method": {"name": "r²SCAN with spin–orbit coupling", "program": "dft", "known_error": "In our tests on 11 semiconductors with no atom heavier than tellurium, r²SCAN's split-off energies were typically 5% under the measured ones (in Carrier and Wei, arXiv:cond-mat/0403409), while its gaps are usually too narrow, and its spin splittings have had only one test against measurement (Sakano et al., arXiv:1205.3005)."}, "notes": ["The bands, and so the gap, were made self-consistent with spin–orbit coupling, with no atom moved.", "The crystal has an inversion, which with time reversal keeps every level twofold, so no band's spins are split.", "Coordinates of k are in the reciprocal axes of the conventional cell."], "caution": "The crystal's structure or ground state is in some doubt; see the notes after the results.", "values": {"r²SCAN_gap_without_the_coupling_eV": 0.31, "r²SCAN_gap_with_the_coupling_eV": 0.3, "valence_top_at": "zone-boundary point k = (1, 0, 0)", "conduction_bottom_at": "near k = (0, 0, 0.46)", "valence_spin_splitting_meV": 0, "valence_spin_splitting_coefficient_α_eV_Å": 0, "conduction_spin_splitting_meV": 0, "conduction_spin_splitting_coefficient_α_eV_Å": 0}, "structure": {"cell": {"a": 17.02, "b": 8.624, "c": 8.646}, "sites": [["Sr", "4a", 0, 0, 0], ["Sr", "16g", 0.1462, 0.1689, 0.3351], ["Sb", "8d", 0.1981, 0, 0], ["Sb", "8f", 0, 0.1181, 0.6183]], "relaxed_in": "r²SCAN+rVV10", "starting_structure": "a guess, made by putting other elements into another crystal's structure, and relaxing or resizing it with learned potentials"}, "ground_state": {"method": "r²SCAN+rVV10", "program": "dft", "energy_above_hull_meV_per_atom": 0, "magnetic_order": "none"}, "notes_on_the_results": {"notes": ["Without the coupling, neither edge is a threefold level that lies clear of the other bands, so no split-off energy is given.", "The remaining notes are on the crystal's structure and ground state.", "In r²SCAN+rVV10, a gap as narrow as this crystal's is often half the real one, or less."]}, "run_times": {"this_property": ["r²SCAN single point, 2 runs (18 atoms): 15 s (3×3×3 k-mesh) and 53 s (72 k-points) on 4 vCPUs (AMD EPYC).", "r²SCAN single point with band energies, 4 runs (18 atoms, 36 k-points): from 12 s (bands at 12 k-points) to 22 s (bands at 64 k-points) on 16 vCPUs (AMD EPYC), summing to 67 s.", "r²SCAN+SOC single point with band energies (18 atoms, 36 k-points, with a search for the band edges over many further k-points): 58 s on 16 vCPUs (AMD EPYC).", "Together these used 38 vCPU-minutes."]}}